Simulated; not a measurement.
{"formula": "Y8PSe4S3", "space_group": "R-3m", "property": "Bader charges", "method": {"name": "r²SCAN, with Bader's analysis of the density", "program": "our DFT code", "known_error": "In our tests on over 100 crystals, our DFT code's and VASP's mean charges of an element differed by 0.01 e in the median, and by about 0.3 e at most, in perchlorates, where our DFT code's match a calculation with all the electrons."}, "notes": ["A Bader charge is not an oxidation state: in a salt it's usually smaller, and in an alloy it also counts how the atoms share the space.", "Our own script averages the atoms' charges, and gives any maximum of the density on a bond between two like atoms of a non-metal or metalloid to those atoms.", "Electrons between the atoms, as in an electride, count as an atom's unless the density has a maximum there."], "structure": {"cell": {"a": 7.966, "c": 19.915}, "sites": [["Y", "6c", 0, 0, 0.2586], ["Y", "18h", 0.165, 0.835, 0.0747], ["P", "3a", 0, 0, 0], ["Se", "3b", 0, 0, 0.5], ["Se", "9d", 0.5, 0, 0.5], ["S", "9e", 0.5, 0, 0]], "relaxed_in": "r²SCAN", "starting_structure": "a calculated one from the Alexandria database"}, "values": {"mean_charges_e": {"Y": 1.72, "P": -2.23, "Se": -1.54, "S": -1.79}, "mean_basin_volumes_Å3": {"Y": 15.7, "P": 29.9, "Se": 31.8, "S": 27.3}}, "ground_state": {"method": "r²SCAN", "program": "our DFT code", "energy_above_hull_meV_per_atom": 1, "magnetic_order": "none"}, "run_times": {"this_property": ["Our DFT code, r²SCAN single point with Bader charges (16 atoms, 700 k-points): 26 s on 16 vCPUs (AMD EPYC)."]}}